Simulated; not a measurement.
{"molecule": "Ru(OAc)3", "what": "The cross section and rate for the ionisation of tris(acetato)ruthenium by electrons, with its polarisability, in the gas", "formula": "C6H9O6Ru", "ligands": {"OAc": "acetato"}, "about": "Each species is calculated as one molecule in vacuum, in its lowest form found. Molecules are chosen to fill series, and some have never been made.", "series": ["The ions of M(OAc)3, in the gas", "The ions of RuX3, in the gas", "The ions of Ru(OAc)ₙ, in the gas"], "method": {"structure": "The lowest form found of the neutral, a doublet, from starts that the learned potential OrbMol-v2 proposed. It was relaxed in ωB97X-D3(BJ), in PySCF.", "cross_section": "The binary-encounter-Bethe (BEB) model of Kim and Rudd (Phys. Rev. A 50, 3954), a formula with no fitted constant, on the binding and kinetic energies of Hartree–Fock orbitals from PySCF 2.15.1. Those are in def2-TZVP. The level with the largest share (81%) of the orbital that ωB97X-D3(BJ)'s ion lacks is moved to ωB97M-V's vertical ionisation energy, as is any that lies above that, and the others keep Hartree–Fock's energies, which are often too deep. The rates depend strongly on those levels, so they're rougher than the peak. It's the total over all the ions that a collision gives, but leaves out excitation followed by autoionisation. Orbitals of like energies are listed together. Atoms beyond Ne have that basis uncontracted, and SBKJC core potentials, after Huo and Kim (Chem. Phys. Lett. 319, 576). Ionisation from those cores is left out.", "on_G₀W₀'s_levels": "The same sum, on ωB97X-D3(BJ)'s orbitals in that basis, with their binding energies from PySCF's G₀W₀ (density-fitted, by analytic continuation), and with no level moved. Each estimates a band of the photoelectron spectrum, without spin–orbit coupling, though beyond about 20 eV a real band often breaks up into satellites. Levels that DFT puts deeper than 40 eV only keep DFT's energies, and are marked so. A level's make-up is Löwdin's, in the free atoms' orbitals. Each spin has levels of its own, which only roughly stand for the ion's multiplets.", "dipole_and_polarisability": "ωB97M-V without its VV10 term, in PySCF, with all electrons in x2c-TZVPPall and diffuse functions. The polarisability is the electronic part alone, from the dipole in small static fields."}, "checks_against_measurements": ["On 1 measured peak cross section of a transition metal's compound, BEB on Hartree–Fock's levels is off by 0.30 Å² (2.0%), but that is too few to judge. BEB on G₀W₀'s levels is off by 9.7%.", "The rates, and the cross sections away from the peak, aren't checked.", "On 23 measured first photoelectron bands of transition metals' compounds (mostly closed shells), G₀W₀ is off by a mean of 0.25 eV (2.6%) and at most 0.7 eV, which passes the limit of 5% that was set beforehand. Their deeper levels aren't checked.", "On 16 measured polarisabilities (of hydrides, halides, three metallocenes and OsO4), ωB97M-V is off by a mean of 0.31 Å³ (3.6%), which passes the limit of 6% that was set beforehand, as do its trends. It had no case like this one, so this counts as unchecked."], "doubts": ["Some of these results are doubtful; see the notes after them."], "vertical_ionisation_energy_eV": {"ωB97M-V": 8.57, "PBE0-D3(BJ)": 8.18, "r²SCAN-D4": 7.82, "B2GP-PLYP-D3(BJ)": 8.22}, "Hartree–Fock_orbitals_[binding_eV,kinetic_eV,electrons]": [[12.0, 73.7, 2, "moved to the ionisation energy"], [12.3, 70.0, 3], [12.7, 64.8, 6], [13.3, 63.6, 5], [13.9, 54.5, 1], [14.1, 62.4, 4], [14.2, 53.5, 1], [15.0, 38.9, 2], [15.4, 62.9, 1], [15.6, 33.8, 10], [17.4, 39.2, 2], [17.9, 43.0, 4], [18.6, 51.3, 5], [18.8, 48.5, 3], [19.1, 51.9, 4], [21.1, 60.3, 6], [27.8, 38.9, 6], [36.1, 77.5, 6], [39.6, 67.5, 6], [61.2, 60.6, 3], [63.5, 60.5, 3], [89.0, 37.6, 1], [90.8, 37.5, 1], [308.0, 436.0, 12], [559.6, 794.4, 12]], "BEB_cross_section_Å²": {"10 eV": 0.153, "12 eV": 0.368, "15 eV": 1.48, "20 eV": 5.61, "30 eV": 13.5, "50 eV": 21.2, "70 eV": 23.8, "100 eV": 24.4, "200 eV": 20.9, "500 eV": 13.0, "1000 eV": 8.07}, "its_peak": {"eV": 92, "Å²": 24.5}, "BEB_rate_coefficient_for_Maxwellian_electrons_m³_per_s": {"kT = 2 eV": {"value": 3e-16, "with_the_methods'_highest_and_lowest_ionisation_energies": [3e-16, 4.1e-16]}, "kT = 3 eV": {"value": 2.7e-15, "with_the_methods'_highest_and_lowest_ionisation_energies": [2.7e-15, 3.1e-15]}, "kT = 5 eV": {"value": 2.1e-14, "with_the_methods'_highest_and_lowest_ionisation_energies": [2.1e-14, 2.2e-14]}, "kT = 10 eV": {"value": 1.3e-13, "with_the_methods'_highest_and_lowest_ionisation_energies": [1.3e-13, 1.3e-13]}}, "on_G₀W₀'s_levels": {"G₀W₀_levels_[binding_eV,kinetic_eV,electrons,make-up]": [[8.8, 74.1, 2, "80% Ru 4d"], [9.3, 74.3, 2, "77% Ru 4d"], [9.6, 74.5, 1, "58% Ru 4d, 39% O 2p"], [10.8, 69.4, 2, "96% O 2p"], [11.1, 66.1, 4, "94% O 2p"], [11.3, 66.0, 4, "81% O 2p"], [11.7, 60.4, 1, "92% O 2p"], [12.0, 58.0, 1, "75% O 2p"], [12.4, 64.4, 4, "68% O 2p"], [12.7, 57.2, 2, "55% O 2p, 21% C 2p"], [13.8, 41.1, 2, "41% C 2p, 33% O 2p"], [14.2, 36.1, 4, "44% C 2p, 28% H 1s"], [14.6, 34.5, 6, "50% C 2p, 32% H 1s"], [15.9, 41.0, 2, "46% C 2p, 34% O 2p"], [16.1, 44.4, 4, "43% O 2p, 41% C 2p"], [16.4, 46.3, 3, "40% O 2p, 36% C 2p"], [16.4, 50.2, 5, "49% O 2p, 30% C 2p"], [16.9, 52.9, 4, "55% O 2p"], [18.5, 58.9, 6, "38% O 2p"], [24.4, 39.7, 6, "48% C 2s, 24% H 1s"], [30.2, 78.9, 6, "68% O 2s, 26% C 2p"], [33.5, 68.0, 6, "53% O 2s, 24% C 2s"], [53.9, 60.5, 3, "98% Ru 4p", "DFT's"], [54.9, 60.5, 3, "98% Ru 4p", "DFT's"], [77.9, 37.6, 2, "97% Ru 4s", "DFT's"], [281.7, 435.5, 12, "99% C 1s", "DFT's"], [523.3, 793.8, 12, "100% O 1s", "DFT's"]], "BEB_cross_section_Å²": {"10 eV": 0.193, "12 eV": 0.939, "15 eV": 3.31, "20 eV": 9.15, "30 eV": 18.3, "50 eV": 26.8, "70 eV": 29.4, "100 eV": 29.6, "200 eV": 24.8, "500 eV": 15.2, "1000 eV": 9.38}, "its_peak": {"eV": 86, "Å²": 29.8}, "BEB_rate_coefficient_for_Maxwellian_electrons_m³_per_s": {"kT = 2 eV": 5.9e-16, "kT = 3 eV": 4.9e-15, "kT = 5 eV": 3.3e-14, "kT = 10 eV": 1.8e-13}, "agreement": "Its first level, at 8.83 eV, is 3% above ωB97M-V's vertical ionisation energy without its spin–orbit shift. Its peak is 22% above that on Hartree–Fock's levels, and its rate at kT = 3 eV is 82% above theirs."}, "in_ωB97M-V": {"dipole_moment_D": 0.14, "mean_polarisability_Å³": 18.9}, "atoms_in_ωB97X-D3(BJ)_Å": "Ru 0.000 0.000 0.000; O 1.678 -0.766 -0.928; C 1.551 0.075 -1.876; C 2.478 0.093 -3.050; O 0.569 0.881 -1.778; H 2.095 -0.615 -3.803; H 3.481 -0.233 -2.746; H 2.507 1.096 -3.495; O 1.312 0.692 1.435; C 0.838 -0.132 2.283; C 1.321 -0.182 3.698; O -0.095 -0.890 1.860; H 2.367 0.145 3.754; H 0.705 0.507 4.298; H 1.202 -1.196 4.102; O -1.846 0.795 0.473; C -2.399 0.065 -0.413; C -3.866 0.135 -0.697; O -1.622 -0.707 -1.064; H -4.224 -0.829 -1.081; H -4.033 0.903 -1.470; H -4.414 0.426 0.208", "notes_on_the_results": {"doubts": ["ωB97M-V lies 0.34 eV outside the other functionals' range for the vertical ionisation energy, so the main value is unsure. In smaller compounds of transition metals where it did so, CCSD(T) usually lay towards the others."]}, "run_times": ["ωB97X-D3(BJ) relaxations of a neutral species, with its vibrations, and its single points in four functionals and with spin–orbit coupling, and its ions at that structure, its Hartree–Fock orbitals and its dipole in small fields, in PySCF (22 atoms): 3,561 s on 16 vCPUs (AMD EPYC).", "ωB97X-D3(BJ) single points of a neutral and its cation, with the neutral's Hartree–Fock orbitals and G0W0 levels, in PySCF (22 atoms): 1,118 s on 16 vCPUs (AMD EPYC)."]}